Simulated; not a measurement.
{"formula": "C2H4CdN8O2", "space_group": "P-1", "property": "point defect", "of": {"defect": "S on O's site", "site": ["O", "2i", 0.1465, 0.4175, 0.6959]}, "method": {"name": "r²SCAN+rVV10 supercell at one k-point, searched from several starting structures in PBEsol, corrected for its size, and set against HSE06's band edges", "program": "VASP 6.6.1, with our DFT code for the band edges and the permittivity, and pydefect 0.10.1 for the correction"}, "notes": ["Charges from +2 to −2 were calculated, in a supercell of 136 atoms whose images lie 8.9 Å apart. There, at one mean-value k-point, away from Γ, VASP relaxed 22 defect structures with PBEsol, and then, with r²SCAN+rVV10, the best at each charge that the defect held. A relaxation stops, often at its first step in the second functional, once it is predicted to gain under 4 meV more in the first or 8 meV in the second, and that gain is counted. One that runs out of steps may have up to 50 meV left. The size correction (after Kumagai and Oba) uses a static permittivity of 4.8 to 5.8 by axis. Of three sites it is on the one that is lowest at a charge of 0, by 0.11 and 0.14 eV in PBEsol. Its other charges were started only there, and on another site its levels may differ. Of the four sites that O has, only three were calculated.", "An electron that might trap itself beside it wasn't sought. Only the nearest neighbours are listed, so longer bonds may be left out.", "The remaining notes are on the crystal's structure and ground state.", "The gap in r²SCAN+rVV10 is typically 20 to 30% too narrow, by our tests."], "caution": "Some of these results are doubtful; see the notes after them.", "values": {"stable_charges": null, "transition_levels": null, "formation_energy_with_fermi_level_at_valence_band_top_eV": null, "formation_energy_with_fermi_level_in_mid_gap_eV": null}, "structure": {"cell": {"a": 6.518, "b": 8.926, "c": 13.06, "alpha": 75.16, "beta": 81.02, "gamma": 68.21}, "sites": [["Cd", "2i", 0.2316, 0.4733, 0.2798], ["Cd", "2i", 0.2362, 0.9959, 0.2104], ["C", "2i", 0.2355, 0.642, 0.0382], ["C", "2i", 0.2417, 0.4796, 0.0364], ["C", "2i", 0.2603, 0.9807, 0.4533], ["C", "2i", 0.2649, 0.8175, 0.4552], ["O", "2i", 0.1465, 0.4175, 0.6959], ["O", "2i", 0.1464, 0.9507, 0.7475], ["O", "2i", 0.3687, 0.1153, 0.812], ["O", "2i", 0.3789, 0.6167, 0.7525], ["N", "2i", 0.2204, 0.6863, 0.13], ["N", "2i", 0.2239, 0.3714, 0.1262], ["N", "2i", 0.2248, 0.8395, 0.1013], ["N", "2i", 0.2369, 0.2378, 0.0945], ["N", "2i", 0.2407, 0.8852, 0.9976], ["N", "2i", 0.2477, 0.1987, 0.4951], ["N", "2i", 0.2479, 0.7627, 0.9553], ["N", "2i", 0.249, 0.0456, 0.5362], ["N", "2i", 0.2557, 0.5755, 0.5], ["N", "2i", 0.2569, 0.2241, 0.3916], ["N", "2i", 0.2622, 0.2637, 0.9905], ["N", "2i", 0.2584, 0.6978, 0.5398], ["N", "2i", 0.266, 0.4158, 0.9514], ["N", "2i", 0.2608, 0.6196, 0.3966], ["N", "2i", 0.2642, 0.0895, 0.362], ["N", "2i", 0.2668, 0.7722, 0.3651], ["H", "2i", 0.1875, 0.9786, 0.67], ["H", "2i", 0.1994, 0.4282, 0.6209], ["H", "2i", 0.228, 0.3051, 0.7341], ["H", "2i", 0.2296, 0.8327, 0.7724], ["H", "2i", 0.315, 0.6276, 0.6864], ["H", "2i", 0.2901, 0.0453, 0.8019], ["H", "2i", 0.3269, 0.5397, 0.8087], ["H", "2i", 0.3243, 0.1335, 0.8847]], "relaxed_in": "r²SCAN+rVV10", "starting_structure": "a measured one from the Crystallography Open Database"}, "ground_state": {"method": "r²SCAN+rVV10", "program": "our DFT code", "energy_above_hull_meV_per_atom": 214, "magnetic_order": "none"}, "notes_on_the_results": {"notes": ["The band edges are HSE06's, by our DFT code, 4.8 eV apart. Aligned by the mean electrostatic potential, HSE06's valence-band top lies 0.37 eV below r²SCAN+rVV10's, and its conduction-band bottom 0.52 eV above r²SCAN+rVV10's, whose gap is 3.96 eV with the supercell's settings. Unless it is said below, a deep level stays put while those edges move, so its depth changes by that edge's shift.", "The defect's levels aren't settled, since at a charge of +2 and −2 a run didn't finish or didn't settle.", "The study goes on without counting those runs of the defect, so none of the numbers below is settled. That leaves no calculated state at a charge of −2, though one there may be stable. It may lie far lower, so any formation energy below may be far too high, and any charge beyond those that were calculated is a guess. As the Fermi level rises through the gap, the defect's charge goes from +2 to +1, then 0. (+2/+1) isn't settled: it comes out 0.62 eV above the valence-band top and 4.23 eV below the conduction-band bottom, but would move towards the trapped hole's level by as much as that one is too deep. The crossing (+2/0) doesn't depend on that, and lies 1.04 eV above the valence-band top. (+1/0) lies 1.46 eV above the valence-band top and 3.39 eV below the conduction-band bottom: its hole traps itself on a single S (one with 1 Cd and 2 H neighbours). That comes from the closed shell's own orbital, counted from the band edge, which avoids the self-interaction that spreads such a carrier. This level moves with that edge, so HSE06's shift is no part of its depth.", "At a charge of 0, it has 2 H at 1.35 to 1.38 Å, where O had 2 H at 0.98 Å, and lies 0.3 Å off the site, and 2 H atoms have moved 0.8 to 0.9 Å off their sites. At a charge of +2, it has 1 N at 1.70 Å and 1 H at 1.94 Å, where O had 2 H at 0.98 Å (of which 1 H is now 2.99 Å away), and lies 0.9 Å off the site, and 2 H atoms have moved 1.5 to 1.9 Å away from the defect's site. At a charge of +1 the defect has the trapped hole. 72% of its orbital is on one S, with 12% on one N nearby. The S's 2 bonds to H, of 1.35 to 1.38 Å, lengthen by between 0.01 and 0.76 Å, and its bond to Cd, of 2.59 Å, lengthens by 0.07 Å. The S moves 0.31 Å relative to those neighbours. A bond breaks between one H and one S, which part from 1.38 to 2.15 Å. A bond forms between one H and one O, which close from 1.69 to 1.26 Å.", "Formation energy, not settled: 2.11 eV with the Fermi level in mid-gap (0.03 eV at the valence-band top and 2.11 eV at the conduction-band bottom), with chemical potentials, counted from the elements at 0 K, of −1.41 eV for S and −2.47 eV for O, in equilibrium with solid CdO from the Materials Project, solid CdCO₃ from the Materials Project, solid NH₄CH₂O₂N from the Materials Project and solid CdS from the Materials Project. By these energies the crystal can't form from H₂, N₂ and O₂ at 1000 K and 1 bar (−0.71 eV for H, −1.03 eV for N and −1.10 eV for O), so, of the growths that its competing phases allow, the one that needs the least of those gases is taken, whether or not it is the best. These energies put the crystal 201 meV per atom above its competing phases of other formulas, so it is taken as level with them, which narrows the chemical potentials' range or fixes them.", "At a charge of +1 the defect can capture an electron from the conduction-band bottom, which frees 3.39 eV. Its luminescence isn't settled, since its levels aren't, so these numbers are only for information. The atoms then move, by 4.6 amu^½ Å in mass-weighted distance, and give 1.35 eV to phonons, so the emission peaks at 2.04 eV. Of that relaxation, 0.25 eV is the correction for the cell's size, mostly for the ions' polarisation beyond it. The motion and its forces are only those within the cell. By the forces that set off that motion, the phonons' mean energy is 82 meV, and so the Huang–Rhys factor is 17. That makes the band 0.78 eV wide at half its height in the cold, and 0.82 eV at 300 K. The two states' parabolas cross 0.77 eV up, which is the classical barrier to capture without light. Any error in HSE06's gap passes into these energies.", "At a charge of +2 and −2 at least one starting structure didn't settle, or rearranged the whole cell, and is left out."], "on_the_method": {"known_error": "This sort of defect wasn't checked systematically, but donors' levels deeper than 0.1 eV were 0.4 eV from measured ones on average, and anion vacancies' 0.6 eV; formation energies were 0.5 eV off for Schottky and Frenkel pairs, nearly all in halides, and a like calculation of neutral oxygen vacancies was 0.8 eV off."}}, "run_times": {"this_property": ["Our DFT code, r²SCAN single point, 2 runs (68 atoms): 10 s (18 k-points) and 26 s (72 k-points) on 16 vCPUs (AMD EPYC).", "Our DFT code, r²SCAN single point with band energies, 3 runs (68 atoms): from 19 s (32 k-points, bands at 4 k-points) to 34 s (18 k-points, bands at 70 k-points) on 16 vCPUs, summing to 84 s.", "Our DFT code, HSE06 single point with band energies (68 atoms, 12 k-points, bands at 1 k-point): 3.1 min on 32 vCPUs (Intel Xeon).", "Our DFT code, r²SCAN DFPT Γ-point phonons, permittivity and Born charges with their ground state (68 atoms, 18 k-points, further k-points of its own for the field's response): 3.7 min on 16 vCPUs (AMD EPYC).", "pydefect, finite-size charge corrections, 57 runs: 2 to 12 s each on 4 vCPUs, summing to 3.5 min.", "Its runs, timed or not, include those on the perfect crystal, and any on an element, but not those behind its hull of competing phases."]}}